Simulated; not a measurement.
{"title": "Sb in place of N, by its depth in AlN(000-1)-2×2 with Al adatoms", "sort": "surface segregation", "process": "epitaxy on AlN from the vapour, or its doping, pretreatment or contamination", "equation": "Sb (deep) + N (shallow) → Sb (shallow) + N (deep)", "surface": "AlN(000-1)-2×2 with Al adatoms: the face that ends in N, with one adatom over a hollow and one rest atom in each 2×2 unit. It is clean.", "series": [{"series": "surface segregation, as the crystal changes (dopant: Sb; its sublattice: anion sites; face: (000-1)-2×2 with metal adatoms; cover: none)", "what_changes": "the crystal", "here": "AlN"}, {"series": "surface segregation, as the face changes (dopant: Sb; its sublattice: anion sites; crystal: AlN; cover: none)", "what_changes": "the face", "here": "(000-1)-2×2 with metal adatoms"}, {"series": "surface segregation, as the dopant changes (its sublattice: anion sites; crystal: AlN; face: (000-1)-2×2 with metal adatoms; cover: none)", "what_changes": "the dopant", "here": "Sb"}], "method": {"slab": "The slab has 10 atomic layers, and was built at the bulk's r²SCAN+rVV10 lattice constants. Its lowest two layers are held, as is the underside's ending of H on three dangling bonds in four and NH₃ on the fourth. The top's reconstruction and cover were chosen, and weren't tested against others. The dopant was relaxed from the lattice's sites. No other form, such as an interstitial, was searched for. For this record DFT relaxed all but the 45 held atoms of the slab's 144 (Al₆₃SbN₆₂H₁₈), in a periodic cell of 10.75 by 10.75 Å at 120° (1.00 nm²) that is 27.5 Å high.", "dft": "Plane-wave PAW DFT in our DFT code, with a cutoff of 510 eV (around which the plane waves fade out), a 2×2 mesh of k-points shifted from Γ by 0.5 and 0.5 of a step, Gaussian smearing of 0.02 eV and a dipole correction. Structures were converged on r²SCAN+rVV10's own forces, to 0.03 eV/Å unless a doubt says otherwise, by our optimiser, in which a learned potential only chooses the next point. Each energy is then a single point with a search for lower electronic states, magnetic ones included. The values in HSE06-D3(BJ), rev-vdW-DF2, RPBE and ωB97M-V are such single points on r²SCAN+rVV10's structures, and not those methods' own minima or saddles. RPBE has no dispersion term, so can put a state that dispersion binds, as it does a large adsorbed molecule, far too high.", "search": "Each slab was relaxed by DFT from the built lattice, with no search for rebuilt forms, so a lower form may exist."}, "known_errors": ["This sort of step missed our check against measurements. Against 6 measured segregation enthalpies on Si(001) and Ge(001), r²SCAN+rVV10 was off by 0.29 eV on average (53% of their mean size), and too low in 4. On the same structures the error was 0.30 eV (53%) in HSE06-D3(BJ), 0.26 eV (47%) in rev-vdW-DF2, 0.28 eV (51%) in RPBE. Of 9 differences over 0.3 eV between those cases, r²SCAN+rVV10 had the right sign in 8, and was off by 0.39 eV (72%) on average. The references are all one laboratory's, from growth that may not have reached equilibrium, and no compound was checked.", "On our structures, mostly of non-metals, VASP's single points repeated 133 of r²SCAN+rVV10's barriers to 0.008 eV on average (1% of their mean size), and 159 reaction energies to 0.012 eV (1%). A finer k-mesh moved such values by under 0.01 eV on average (under 1%), and by 0.17 eV at most.", "Segregation energies can depend more on the k-mesh than that average, where the dopant gives a carrier. A dopant can also give its carrier to the surface's own states, and its energy then needn't have levelled off by the deep reference's layer.", "Energies are electronic ones, extrapolated to no smearing, with no zero-point, thermal or entropy terms and no spin–orbit coupling. They hold for this slab and coverage, and the slab's size wasn't varied for this case."], "doubts": ["Some of these results are doubtful; see the notes after them."], "values": [{"quantity": "segregation energy to the top atomic layer (a site that bears an adatom)", "definition": "The neutral slab's energy with the Sb atom there, less that with it in the fifth atomic layer, so it's negative where the shallower site is favoured. There is one Sb atom to 100 Å² of the face, so neither state is the dilute bulk's. Where a layer has several such sites, the lowest counts.", "eV": {"r²SCAN+rVV10": -6.19, "HSE06-D3(BJ)": -5.82, "rev-vdW-DF2": -5.84, "RPBE": -6.03}, "agreement": "The slab's 3 methods with dispersion agree on the sign, and span 0.37 eV, or 6% of r²SCAN+rVV10's value. RPBE, without dispersion, has the same sign as r²SCAN+rVV10."}, {"quantity": "segregation energy to the top atomic layer (a threefold site)", "definition": "As for the value before, at this site.", "eV": {"r²SCAN+rVV10": -5.38, "HSE06-D3(BJ)": -4.98, "rev-vdW-DF2": -5.3, "RPBE": -5.53}, "agreement": "The slab's 3 methods with dispersion agree on the sign, and span 0.40 eV, or 7% of r²SCAN+rVV10's value. RPBE, without dispersion, has the same sign as r²SCAN+rVV10."}, {"quantity": "segregation energy to the third atomic layer", "definition": "As for the value before, at this site.", "eV": {"r²SCAN+rVV10": -2.66, "HSE06-D3(BJ)": -2.58, "rev-vdW-DF2": -2.63, "RPBE": -2.69}, "agreement": "The slab's 3 methods with dispersion agree on the sign, and span 0.08 eV, or 3% of r²SCAN+rVV10's value. RPBE, without dispersion, has the same sign as r²SCAN+rVV10."}], "states": {"about": "All of these are r²SCAN+rVV10's, unless a key names another method. An atom's number is its place in the cell, and a bonded neighbour is any atom within about 1.3 times the sum of the covalent radii, which at a saddle can be a mere contact. A slab's gap and edges are those of the whole thin slab at its k-points, surface states and underside included, so they aren't the material's own. Those points omit Γ, so they can overstate even the slab's gap, and serve only to compare states. The dipole is the whole cell's, and is positive where its positive end is on top.", "each": [{"state": "Sb in the top atomic layer (a site that bears an adatom)", "formula": "Al₆₃SbN₆₂H₁₈", "forms_relaxed_by_dft": 1, "bonded_neighbours_Å": {"Sb5": "Al143 2.47, Al15 2.69, Al18 2.89, Al19 2.89"}, "bader_charges_e": {"Sb5": -1.89}, "gap_eV": {"r²SCAN+rVV10": 0.89, "HSE06-D3(BJ)": 1.37}, "band_edges_from_the_vacuum_eV": {"r²SCAN+rVV10": {"highest_filled": -3.92, "lowest_empty": -3.03}, "HSE06-D3(BJ)": {"highest_filled": -4.14, "lowest_empty": -2.76}}, "dipole_e_Å": 0.84, "positions_Å": "Sb5 1.69 2.93 20.39; Al15 0.76 1.31 18.45; Al18 3.72 3.07 18.34; Al19 0.80 4.76 18.34; Al143 2.91 5.03 19.97"}, {"state": "Sb in the top atomic layer (a threefold site)", "formula": "Al₆₃SbN₆₂H₁₈", "forms_relaxed_by_dft": 1, "bonded_neighbours_Å": {"Sb4": "Al16 2.75, Al18 2.75, Al13 2.75"}, "bader_charges_e": {"Sb4": -1.59}, "gap_eV": {"r²SCAN+rVV10": 1.06, "HSE06-D3(BJ)": 1.45}, "band_edges_from_the_vacuum_eV": {"r²SCAN+rVV10": {"highest_filled": -4.26, "lowest_empty": -3.19}, "HSE06-D3(BJ)": {"highest_filled": -4.39, "lowest_empty": -2.93}}, "dipole_e_Å": 0.76, "positions_Å": "Sb4 4.48 1.55 20.32; Al13 3.61 0.04 18.18; Al16 6.22 1.55 18.18; Al18 3.61 3.06 18.18"}, {"state": "Sb in the third atomic layer", "formula": "Al₆₃SbN₆₂H₁₈", "forms_relaxed_by_dft": 1, "bonded_neighbours_Å": {"Sb27": "Al39 2.45, Al37 2.45, Al41 2.45, Al15 2.46"}, "bader_charges_e": {"Sb27": -2.05}, "gap_eV": {"r²SCAN+rVV10": 1.27, "HSE06-D3(BJ)": 1.64}, "band_edges_from_the_vacuum_eV": {"r²SCAN+rVV10": {"highest_filled": -3.74, "lowest_empty": -2.47}, "HSE06-D3(BJ)": {"highest_filled": -3.81, "lowest_empty": -2.17}}, "dipole_e_Å": 0.97, "positions_Å": "Al15 0.90 1.55 19.33; Sb27 0.90 1.55 16.87; Al37 1.96 -0.29 15.66; Al39 -1.23 1.55 15.66; Al41 1.96 3.39 15.66"}, {"state": "Sb in the fifth atomic layer", "formula": "Al₆₃SbN₆₂H₁₈", "forms_relaxed_by_dft": 2, "bonded_neighbours_Å": {"Sb53": "Al63 2.36, Al66 2.37, Al67 2.37, Al41 2.40, Al89 3.28"}, "bader_charges_e": {"Sb53": -2.16}, "gap_eV": {"r²SCAN+rVV10": 0.49, "HSE06-D3(BJ)": 0.88}, "band_edges_from_the_vacuum_eV": {"r²SCAN+rVV10": {"highest_filled": -3.19, "lowest_empty": -2.71}, "HSE06-D3(BJ)": {"highest_filled": -3.28, "lowest_empty": -2.4}}, "dipole_e_Å": 0.95, "positions_Å": "Al41 1.79 3.10 16.48; Sb53 1.78 3.08 14.08; Al63 0.70 1.21 13.13; Al66 3.96 3.11 13.16; Al67 0.71 4.99 13.16; Al89 1.79 3.10 10.80"}]}, "notes_on_the_results": {"doubts": ["As DFT relaxed the state “Sb in the top atomic layer (a site that bears an adatom)”, Sb5–Al41 parted.", "As DFT relaxed the state “Sb in the top atomic layer (a threefold site)”, Sb4–Al40 parted.", "As DFT relaxed the state “Sb in the third atomic layer”, Sb27–Al63 parted."]}, "run_times": ["r²SCAN+rVV10 relaxation in our DFT code, with the learned potential PET-MAD choosing the steps, 6 runs (144 atoms): 108 to 651 s each on 16 vCPUs (AMD EPYC, Intel Xeon).", "r²SCAN+rVV10 single point in our DFT code, with a search for lower electronic states, 6 runs (144 atoms): 146 to 500 s each on 16 vCPUs (AMD EPYC, Intel Xeon).", "rev-vdW-DF2 single point in our DFT code, with a search for lower electronic states, 4 runs (144 atoms): 85 to 180 s each on 16 vCPUs (AMD EPYC, Intel Xeon, Intel Xeon 6975P-C).", "RPBE single point in our DFT code, with a search for lower electronic states, 4 runs (144 atoms): 62 to 179 s each on 16 vCPUs (AMD EPYC, Intel Xeon).", "HSE06-D3(BJ) single point in our DFT code, with a search for lower electronic states, 4 runs (144 atoms): 19 to 21 s each on one H100.", "ωB97M-V single point in our DFT code, with a search for lower electronic states (144 atoms): 48 s on one H100."]}